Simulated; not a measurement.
{"film": "amorphous Ga₂O₃", "defect": "one added H", "series": "Added H atoms in amorphous Ga₂O₃, from site to site", "method": "Plane-wave PAW DFT in our DFT code, at the one k-point (¼, ¼, ¼) and at the film's own fixed lattice. r²SCAN found the structures, with the middle of a smooth cutoff at 330 eV in the searches and then at 540 eV. HSE06, DD-PBE0 and HISS are single points at those structures, at 510 eV. DD-PBE0 has 1/ε∞ = 0.307 of exact exchange, by the film's calculated ε∞, and HISS is a double range-separated hybrid. An even number of electrons was relaxed without spin, and then tested for a lower magnetic state in r²SCAN, but in the hybrids only at saddles with a narrow gap. \"HSE06, relaxed\" is no single point, but has each structure converged again in HSE06. At each charge DFT relaxed starting structures about the site, and for a full shell that stayed there a learned potential proposed more. The lowest form at the site was taken, which needn't be the lowest in the cell. Where hops were searched, it then settled, step by step, into any lower minimum that it reaches with its electrons kept, either over less than 0.2 eV or, if that minimum is no hop away, by a way no higher than its lowest hop. Values are for the settled form unless they say otherwise. H was searched throughout one sphere, of radius 3.5 Å about an O, so its forms lie at different places. At +1 it's a hydroxyl. At −1 it was searched as H⁻ on metal, and separately as a hydroxyl beside two electrons that metals trap within 4.2 Å of the H, and a level takes the lower of those in each method unless it says otherwise. That second search mostly began by drawing two metals together as the O between them made way. It had no learned potential, hops or settling, so how fast its form arises is unknown, and charge 0 wasn't started from it. A formation energy has the Fermi level at the conduction edge, counts O from ½O₂ and H from ½H₂ at rest, and has Kumagai and Oba's correction for a charge's images. A level (q/q′) is the Fermi level at which those charges tie. Levels are counted from the same method's conduction edge in the perfect cell, with its atoms at rest, so a negative one is in the gap and a positive one in the band. That edge is at Γ, from a 2×2×2 mesh. Electrons that spread over more than a quarter of the atoms are the band's, and give no value. Atoms' shares and charges, lengths and harmonic wavenumbers are r²SCAN's. A free energy adds the ideal gas and three modes for each atom that comes or goes, and no other change in the film's vibrations or edges. To see whether the glass itself had relaxed, each full shell's form was undone, with any missing O put back in the best of up to 25 holes. A form one hop away wasn't, and may include such a gain. It's the end of one of the lowest few hops, and others may end lower. In, Ga and Zn count as bonded to O within 2.65, 2.35 and 2.5 Å, and to H within 2.45, 2.2 and 2.25. A bond to O is broken or made if it passes that by 0.15 Å on both sides. Coordinates are in Å from the O, the vacant site, the H or the middle of two H.", "film's_making": "The film is modelled by 8 cubic, periodic and stoichiometric cells of 180 atoms, with no surface and no hydrogen of their own. A learned potential cooled each from a melt, at 10 K/ps from 1,900 to 700 K, at no pressure. r²SCAN relaxed the cells to zero pressure, though a cube keeps a shear stress of about 1 GPa, and aged them: it put a vacancy (neutral, and +2) or a proton at each O, or a hydride beside each metal atom, relaxed, undid that and relaxed again, and kept any form that was over 0.04 eV lower with no O–O or metal–metal bond. A wider search can still find lower ones. A sputtered or ALD film isn't made so, and its structure may differ.", "known_errors": "At 34 sites r²SCAN's search was repeated with twice the effort and another seed. Of their 60 forms, 49 kept their energy within 0.05 eV. Seven came out lower, by up to 0.4 eV (about 30% of r²SCAN's gap), and four higher, by up to 0.75. Forms in five compositions were relaxed again in cells eight times as large, in r²SCAN at the lower cutoff and with no new search. Some bare vacancies then gave their electrons to the band, and fell by 0.4 to 1.5 eV (30% of r²SCAN's gap or more), so the small cell can hold forms that a film wouldn't. They were all three neutral ones whose filled level lay within 0.3 eV of the conduction edge, three of 13 from there to 0.7, and seven of nine at +1 within 0.6, but none of 13 deeper forms. With electrons kept at the defect, 39 levels moved by 0.05 eV (root mean square; 4% of that gap), and 81 formation energies by 0.06, but 20 others, in which more than five atoms move over 0.5 Å, by 0.18 (15%). At the same structures, 16 r²SCAN levels differed in VASP by 0.04 eV, and 40 formation energies by 0.07 (root mean squares; 3 and 5% of the gap). From each method's conduction edge, 29 levels lay on average 0.57 eV higher in r²SCAN than in the RPA with G₀W₀'s edge, and 0.40 higher in HSE06 (19 and 14% of G₀W₀'s gap). DD-PBE0's and HISS's differed from the RPA's by 2 and 5% of it (root mean squares), though their gaps are 17% wider. Those tests were made before the hydroxyl was searched at −1. With about twice the starts its energy stayed within 0.05 eV at 17 of 24 sites, fell at six, by up to 0.3 eV (about 25% of r²SCAN's gap), and rose at one, by 0.4. A site then also starts from the whole cell's other minima, which lowered about one in eight, by a median of 0.3 eV and up to 1.2. Others may be missed by as much. In cells eight times as large, 20 forms with two electrons trapped beside one H were relaxed again too. Five of the nine whose filled level lay over r²SCAN's conduction edge or within 0.3 eV of it gave them to the band, but none of 11 deeper ones. With their electrons kept, their levels moved by 0.05 eV (root mean square; 3% of r²SCAN's gap). With the hydroxyl, 13 r²SCAN levels differed in VASP by 0.02 eV (2% of the gap), and 11 lay on average 0.57 eV over the RPA's, HSE06's 0.36 over, DD-PBE0's 0.04 under and HISS's 0.06 over (19, 12, 1 and 2% of G₀W₀'s gap). The correction for images puts its whole charge at the H, which by a model of two point charges lowers its level by about 0.02 eV.", "lab_check": "We found no measured thermodynamic level or formation energy of this defect in an amorphous film, so those and their trends with composition are unchecked. r²SCAN and HSE06 make H a shallow donor in crystalline ZnO, In₂O₃ and β-Ga₂O₃, as H or muonium is observed to be, while DD-PBE0 and HISS put its (+1/−1) level 0.3 eV under β-Ga₂O₃'s conduction edge. In dense amorphous InGaZnO₄ each method makes the lowest H⁺ stabler than the lowest H⁻ up to the conduction edge, in all eight cells, and in HSE06 no neutral atom was stable at any of 58 sites, as measured carriers and muons imply. A hydroxyl beside two trapped electrons, which was searched after that check, is stabler than the cell's lowest H⁺ at the edge in one of them in DD-PBE0 and HISS, and in none in r²SCAN or HSE06. With no bar set, H⁻'s filled level there (at the 50 or so sites where it stood out from the valence band) was on average 27% shallower in HSE06 than a measured state that grows with H but may be OH's, and 3 to 6% deeper in HISS and DD-PBE0. Five of hydrogen's harmonic wavenumbers in crystalline ZnO and In₂O₃ were 5.3% from measured ones in r²SCAN (root mean square, with the stretches' anharmonicity taken out), which just misses our bar of 5%. HSE06's gap of amorphous InGaZnO₄ is 21% under measured ones, and DD-PBE0's and HISS's are 8 to 9% over.", "cell": {"atoms": "Ga72 O108", "side_Å": 12.91, "film's_density_g/cm³": 5.26}, "site": "cell 6, site 144, an O that was chosen at random, apart from its cell's others", "cell's_gap_eV": {"r²SCAN": 2.29, "HSE06": 3.44, "DD-PBE0": 4.73, "HISS": 4.48, "HSE06, relaxed": 3.45}, "calculated_static_permittivity_in_the_correction": 11.1, "charges": [{"charge": "+1", "starting_structures": "64, of which 22 went to another place or bonding", "hydrogen_is": "a hydroxyl", "hydrogen": [{"nearest_O_Å": 0.976, "next_O_Å": 2.17, "between_those_O_Å": 3.14, "nearest_O's_metals": "Ga at 1.88 Å (4 O), Ga at 1.94 Å (5 O)", "Bader_charge_e": 0.63}], "from_the_chosen_site_Å": 3.17, "film's_change": {"furthest_move": "O by 0.35 Å"}, "atoms_within_3.5_Å_xyz": "H 0.00 0.00 0.00; O 0.94 0.02 0.25; O -1.97 0.13 -0.90; Ga 1.77 1.66 -0.15; Ga 1.51 -1.26 1.58; O 0.66 2.67 0.96; O 1.32 -2.61 0.05; O -0.60 -2.02 -2.05; Ga 1.25 -2.15 -1.70; O 0.99 0.17 2.88; Ga 0.10 1.78 2.49; O 1.39 2.05 -1.87; O 2.14 -0.58 -2.22; O -1.69 1.53 2.18; Ga -1.73 -0.55 -2.67; Ga -3.14 -0.79 0.27; O -2.41 -1.07 1.92; O 0.42 -2.57 2.28", "H's_wavenumbers_cm⁻¹": [3551, 1076, 576], "formation_energy_eV": {"r²SCAN": -0.01, "HSE06": 0.23, "DD-PBE0": 0.75, "HISS": 0.58, "HSE06, relaxed": 0.26}, "of_which_the_images'_correction_in_r²SCAN_eV": 0.14, "to_add_for_a_free_energy_eV": {"for its H, against 0.05 bar of H₂": {"250 °C": 0.56}}}, {"charge": "0", "searched_without": "any start from the hydroxyl beside trapped electrons, which with one electron may be a form too, and the lowest", "starting_structures": "2, of which 1 trapped their charge elsewhere in the film and 1 gave electrons to the conduction band", "no_form": "r²SCAN found none here, and the hybrids weren't tried."}, {"charge": "−1", "searched_as": "H⁻ on metal", "starting_structures": "45, of which 8 went to another place or bonding and 2 gave electrons to the conduction band", "hydrogen_is": "H on metal", "hydrogen": [{"nearest_O_Å": 2.583, "its_metals": "Ga at 1.60 Å (3 O), Ga at 2.05 Å (5 O)", "Bader_charge_e": -0.43}], "from_the_chosen_site_Å": 2.9, "film's_change": {"furthest_move": "O by 1.37 Å", "move_over_0.5_Å": "2 O", "bonds_broken": "2 Ga–O", "bonds_made": "2 Ga–O"}, "atoms_within_3.5_Å_xyz": "H 0.00 0.00 0.00; Ga -1.06 1.12 -0.43; Ga -0.69 -1.37 -1.35; O -1.89 -1.76 0.07; O -1.91 0.24 -1.81; O 0.67 -0.73 -2.59; O 2.23 -1.02 1.32; O -0.20 2.58 -1.13; O -2.19 1.58 0.93; O 0.54 -2.76 -0.70; O 2.55 1.34 -0.61; Ga 2.81 0.66 1.08; O 1.71 1.77 2.15", "H's_wavenumbers_cm⁻¹": [1769, 845, 728], "highest_filled_Kohn–Sham_level_with_over_8%_on_H,_where_near_or_over_the_valence_edge_eV": {"DD-PBE0": -4.74, "HISS": -4.45}, "formation_energy_eV": {"r²SCAN": 0.48, "HSE06": 0.3, "DD-PBE0": -0.26, "HISS": -0.08, "HSE06, relaxed": 0.28}, "of_which_the_images'_correction_in_r²SCAN_eV": 0.14, "to_add_for_a_free_energy_eV": {"for its H, against 0.05 bar of H₂": {"100 °C": 0.32}}}, {"charge": "−1", "searched_as": "a hydroxyl beside two trapped electrons", "starting_structures": "85, of which 24 went to another place or bonding and 1 gave electrons to the conduction band", "hydrogen_is": "a hydroxyl", "hydrogen": [{"nearest_O_Å": 0.991, "next_O_Å": 1.68, "between_those_O_Å": 2.61, "nearest_O's_metals": "Ga at 1.86 Å (4 O), Ga at 1.91 Å (5 O)", "Bader_charge_e": 0.65}], "trapped_electrons": {"of_the_highest_filled_level": "Ga with 3 O has 41% (and gains 1.05 e), Ga with 5 O has 6% (and gains 0.06 e)", "closest_of_those_metals": "Ga–Ga at 3.01 Å, against 3.27 in the perfect film"}, "from_the_chosen_site_Å": 2.86, "film's_change": {"furthest_move": "O by 1.33 Å", "move_over_0.5_Å": "2 O", "bonds_broken": "2 Ga–O", "bonds_made": "1 Ga–O"}, "atoms_within_3.5_Å_xyz": "H 0.00 0.00 0.00; O -0.57 0.33 -0.74; O 1.45 -0.45 0.71; Ga 2.22 1.15 0.39; Ga -1.32 -0.93 -1.96; Ga -1.79 1.69 -1.13; O -0.19 -2.44 -1.41; O 1.11 2.24 1.47; O 1.98 1.79 -1.31; Ga -2.80 -1.34 0.62; O -1.27 1.07 2.71; Ga 1.66 -2.50 -1.12; Ga 1.90 -1.62 2.04; O 2.55 -0.99 -1.79; Ga 0.52 1.35 2.99; O 0.00 -0.42 -3.34", "H's_wavenumbers_cm⁻¹": [3153, 1093, 665], "trapped_electrons'_Kohn–Sham_level_eV": {"r²SCAN": -0.66, "HSE06": -1.26, "DD-PBE0": -2.34, "HISS": -1.77, "HSE06, relaxed": -1.34}, "formation_energy_eV": {"r²SCAN": 0.5, "HSE06": 0.25, "DD-PBE0": -0.25, "HISS": 0.0, "HSE06, relaxed": 0.24}, "of_which_the_images'_correction_in_r²SCAN_eV": 0.14, "to_add_for_a_free_energy_eV": {"for its H, against 0.05 bar of H₂": {"100 °C": 0.42}}, "relaxed_at_+1,_in_r²SCAN_at_the_lower_cutoff": {"over_the_form_given_at_+1_eV": 0.54, "film's_furthest_atom_from_its_first_place_Å": 0.37}}], "level_(+1/−1)_from_the_conduction_edge_eV": {"r²SCAN": 0.24, "HSE06": 0.01, "DD-PBE0": -0.5, "HISS": -0.33, "HSE06, relaxed": -0.01}, "that_level_with_each_form_at_−1_eV": {"searched as H⁻ on metal": {"r²SCAN": 0.24, "HSE06": 0.04, "DD-PBE0": -0.5, "HISS": -0.33, "HSE06, relaxed": 0.01}, "searched as a hydroxyl beside two trapped electrons": {"r²SCAN": 0.25, "HSE06": 0.01, "DD-PBE0": -0.5, "HISS": -0.29, "HSE06, relaxed": -0.01}}, "stable_charge_at_the_conduction_edge,_before_any_hop": {"r²SCAN": "+1", "HSE06": "+1", "DD-PBE0": "−1", "HISS": "−1", "HSE06, relaxed": "−1"}, "those_methods_agree_on_it": false, "note_on_the_runs": "A run of rough relaxations has up to four, with the time of all and the steps of the longest.", "run_times": ["rough r²SCAN relaxations of a search, in our DFT code, 34 runs (180 to 181 atoms): 54 to 659 s each on 8 vCPUs (AMD EPYC, Intel Xeon).", "relaxations with a learned potential, and not DFT, 2 runs (181 atoms): 6 to 9 s each on one shared H100.", "r²SCAN relaxation and single point, in our DFT code, 4 runs (180 to 181 atoms): 208 to 245 s each on 8 vCPUs (AMD EPYC).", "single points in HSE06, DD-PBE0, HISS, with the search for lower states, in our DFT code, 3 runs (180 to 181 atoms): 44 to 54 s each on one H200.", "HSE06 relaxation and single point, in our DFT code, 3 runs (180 to 181 atoms): 21 to 27 s each on one H200.", "r²SCAN force constants by finite differences, in our DFT code, 3 runs (181 atoms): 294 to 888 s each on 8 vCPUs (AMD EPYC, Intel Xeon).", "the molecule H₂ in each method, in our DFT code (2 atoms): 47 s on one H200.", "rough r²SCAN relaxations of a search, in our DFT code, 24 runs (180 to 181 atoms): 164 to 2,665 s each on 4 vCPUs (AMD EPYC, Intel Xeon).", "single points in HSE06, DD-PBE0, HISS, with the search for lower states, in our DFT code (181 atoms): 44 s on one H100.", "HSE06 relaxation and single point, in our DFT code (181 atoms): 38 s on one H100.", "single points in r²SCAN, HSE06, DD-PBE0, HISS, with the search for lower states, in our DFT code (180 atoms): 147 s on one H200.", "single points in HSE06, with the search for lower states, in our DFT code (180 atoms): 38 s on one H200."]}